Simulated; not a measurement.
{"formula": "MnPdBr6", "space_group": "C2/m", "property": "refractive index and optical absorption", "method": {"name": "r²SCAN+U+rVV10 by independent particles, moved to HSE06's gap, without excitons, local fields, phonons or spin–orbit coupling", "program": "dft", "known_error": "We have no test on magnets, and in our tests on 54 other crystals with direct gaps over 1.2 eV, it missed the refractive index measured below the gap by 3% on average."}, "notes": ["HSE06 can hold up moments and open a false gap in a compound that is really a metal, as many with one d electron or a mixed valence are.", "The onsets share the error of HSE06's gap. In our tests on 44 magnetic insulators of 3d metals, HSE06 missed the measured gap, mostly an edge of absorption, by 0.7 eV on average, and was usually too wide.", "The remaining notes are on the crystal's structure and ground state.", "In our tests on five chlorides and bromides, the gap in r²SCAN with a U was up to 1.5 eV too narrow.", "r²SCAN+U+rVV10 can choose the wrong magnetic order, or give one to a crystal that really has none."], "caution": "Some of these results are doubtful; see the notes after them.", "values": {"refractive_index_at_long_wavelengths": 3.03, "electronic_permittivity": 9.17, "refractive_index_at_589_nm": 3.34, "refractive_index_at_589_nm_by_polarisation": {"at 47° from c": 2.88, "along b": 3.14, "at 28° from a": 3.92}, "birefringence_at_long_wavelengths": 0.708, "birefringence_at_589_nm": 1.035, "abbe_number": null, "onset_of_direct_absorption_at_1_per_μm_eV": 1.18, "onset_above_band_gap_eV": 0.16, "onset_of_direct_absorption_at_10_per_μm_eV": 1.53, "direct_absorption_at_589_nm_per_μm": 40, "efficiency_of_an_ideal_solar_cell_0.5_μm_thick_by_direct_absorption_percent": 27.6}, "structure": {"cell": {"a": 6.404, "b": 11.003, "c": 6.393, "beta": 108.81}, "sites": [["Mn", "2a", 0, 0, 0], ["Pd", "2d", 0, 0.5, 0.5], ["Br", "4i", 0.2561, 0, 0.7386], ["Br", "8j", 0.2341, 0.3406, 0.741]], "relaxed_in": "r²SCAN+U+rVV10 (U = 1.7 eV on Mn)", "starting_structure": "a calculated one from the Alexandria database"}, "ground_state": {"method": "r²SCAN+U+rVV10", "program": "dft", "energy_above_hull_meV_per_atom": 71, "magnetic_order": "antiferromagnetic"}, "notes_on_the_results": {"notes": ["Every transition is moved up by 0.71 eV, which makes the least direct gap 1.06 eV, as in HSE06. The band gap in HSE06 is 1.02 eV, and without phonons nothing is absorbed between the two.", "The transition across r²SCAN+U+rVV10's least direct gap is forbidden or nearly so: its Kane energy 2|p|²/m is under 0.01 eV. The first transition at that point whose mean Kane energy is 1 eV or more lies 1.76 eV higher.", "Some polarisation reaches 1 per μm at 1.12 eV, and at 1.27 eV all of them do, a spread of 0.14 eV. The first polarisation lies nearly perpendicular to the ab plane and the last at 32° from c, 56° apart.", "Up to 8 eV, the mean ε₂, smoothed by 0.1 eV, has peaks of 12 at 2.1 eV, 3.4 at 4.9 eV and 1.4 at 6.4 eV.", "Light of 589 nm lies above the direct gap, so the index there is the real part of a complex one, which we haven't tested and which can change fast with the wavelength. The mean index doesn't rise from 656 nm to 486, where it is 3.64 and 2.35, so it has no Abbe number.", "Sunlight (AM1.5G) offers 47.0 mA/cm² above the band gap of 1.02 eV, of which a film 500 nm thick on a mirror, with no reflection at its front, absorbs 41.1. With only the radiative loss of a perfect absorber with that gap, a film's efficiency would be 27.6%. That is as uncertain as the absorption near the edge.", "The shift exceeds the gap that it corrects, so the strength of the absorption near the edge is uncertain. Where that absorption is strong, the index is uncertain too, even at long wavelengths. In a magnet one shift for all transitions is crude, and those within an ion's own shell, which colour many such crystals, are missing. Local fields would lower the index and the absorption most for light polarised perpendicular to its layers. In our tests on four layered semiconductors, that index less the one within the layers was 0.2 to 0.6 too high, so a large birefringence may be half the real one, and a small one many times too small or of the wrong sign.", "The remaining notes are on the crystal's structure and ground state.", "The crystal's relaxation moved far from the starting structure.", "Started from a learned potential's guess instead, DFT relaxes the crystal into another form, with space group P-31m and 28.59 Å³ per atom, which is 39 meV per atom lower, and which the energy above the hull doesn't count."]}, "run_times": {"this_property": ["HSE06 single point with band energies (16 atoms, 24 k-points, bands at 7 k-points, spin-polarised): 66 s on 16 vCPUs (Intel Xeon).", "r²SCAN+U+rVV10 single point with independent-particle optics (16 atoms, 108 k-points, 172 bands, k·p interpolation between the k-points, spin-polarised): 74 s on 16 vCPUs (Intel Xeon).", "r²SCAN+U+rVV10 single point with independent-particle optics (16 atoms, 108 k-points, 1 k-point for the optics, 41 empty bands, spin-polarised): 28 s on 16 vCPUs (Intel Xeon).", "Together these used 45 vCPU-minutes."]}}